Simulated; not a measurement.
{"property": "hyperfine couplings of a paramagnetic defect, as ESR and ENDOR would see them", "host": "β-Ga₂O₃", "formula": "Ga2O3", "defect": "C on a site of O next to Fe on a site of Ga", "symbol": "C_O–Fe_Ga", "charge": 1, "spin_S": "2", "lies_on": "site 2 of Ga's 2 kinds (6 O at a mean 2.00 Å in the crystal) and site 3 of O's 3 kinds (3 Ga at a mean 1.87 Å in the crystal)", "method": "Every coupling is calculated by DFT, and not measured, in the plane-wave PAW program VASP 6.6.1 (a patched build), with the tensors as in Szász, Hornos, Marsman and Gali (Phys. Rev. B 88, 075202). Each is under its method's name: the screened hybrid HSE06; DD-PBE0, an unscreened hybrid with a share of 1/ε∞ = 0.265 of exact exchange (with ε∞ from r²SCAN in our DFT code); the meta-GGA r²SCAN; or the GGA PBEsol. With less exact exchange a trapped carrier tends to spread further. The cell has 170 sites, on r²SCAN's lattice from our DFT code, with the Γ point alone, a cutoff of 405 eV and the PAW files C, Fe_pv, Ga_d_GW and O. The starting structure and the spin came from an earlier search over sites, shapes and spins, in r²SCAN and HSE06 in our DFT code. HSE06 relaxed it at that spin, aiming at forces under 0.05 eV/Å. Each method was then made self-consistent at that one structure and spin, from HSE06's orbitals. The contact term includes VASP's perturbative term for the core's polarisation at C, Fe and O, which VASP finds with a GGA's potential in every method. It leaves out the frozen core's polarisation at Ga. No zero-field splitting is given, since this method can't give one for spins on heavier atoms or on separate anions. The calculation is scalar-relativistic, with no spin–orbit coupling, and so has no g shift and no orbital term. It has no vibrations either. Nuclear spins, moments and abundances are from EasySpin's table, after Stone (IAEA INDC(NDS)-0658 and 0650).", "lab_check": "For transition-metal guests' own nuclei, the method missed its check against 28 measured couplings: HSE06's median error in a coupling's size was 39%, with 8 within 30%. DD-PBE0's was 39%, r²SCAN's 51% and PBEsol's 48%. Even the 16 d³ and d⁵ ions of V to Fe, which have little orbital moment, were all too small in size in HSE06, by 30 to 57%. The 5 d⁷ and d⁸ ions of Co, Ni and Cu, whose orbital term is left out, were all too large, by 15 to 216%. For nuclei other than transition-metal guests' own, the method passed its check against 73 measured couplings of 45 centres: HSE06's median error in a coupling's size was 7%, with 65 within 30%. DD-PBE0's was 7%, r²SCAN's 10% and PBEsol's 19%. HSE06's median error in 16 measured quadrupole couplings' sizes was 8%, and 58 of 71 centres had the point group of their source's model. Signs weren't checked, and many of the measured values were read from abstracts or from others' tables. Another 8 measured centres have no finished calculation.", "known_error": "In tests in HSE06 on a few centres, the largest coupling of the atom with the most spin changed by up to 7% in a cell twice as large (5 centres, in SiC, AlN, Si₃N₄ and HfO₂), by up to 3% with a higher cutoff and finer grids (9 centres), and by under 1% when relaxed further (10). In the first two of those tests, weaker couplings changed by up to 11% and 6%. All of those were at the Γ point. For five more centres in smaller cells of InGaZnO₄, In₂O₃ and ZnO, three of them at a mean-value point, the higher cutoff and finer grids changed none by over 4%. In narrower gaps the spin reaches further, and the errors are larger: for Se⁺ in Si, in PBEsol, 512 sites on a mesh changed the nearest Si's coupling by about 20%, and a weaker one by over a factor of two. Each PAW file was tested on a few small radicals or free ions, against all-electron X2C in PySCF in the same functional, with the coupling's operator by our own code. Each isotope below has VASP's error in a for the worst test with s-like spin, and for the worst with pure p or d spin, whose a comes from polarisation alone, where there was such a test. Those errors are percentages of the all-electron HSE06 value, and a positive one lies on the side away from zero. With p or d spin, much of r²SCAN's and PBEsol's difference from HSE06 in a is this error in the core's treatment, so b and the atoms' spins compare the functionals more fairly. The field gradients weren't tested in that way. Quadrupole couplings of B, Zn, Ga, Ge and In may be somewhat off. Searching 61 defects again, with three times the random moves, found a lower state at 7 of their 183 stable charges (4%).", "definitions": "Couplings are for H = S·A·I, with the state's whole spin S, and include the sign of the isotope's magnetic moment. The isotropic part a is the contact term. The axial part b is half of the dipolar principal value of largest size, so an axial tensor has a + 2b along its axis and a − b across it. At g = 2, 28.0 MHz splits a line by 1 mT. Vzz is the electric field gradient's principal value of largest size, and η is |Vxx − Vyy|/|Vzz|. In the methods other than HSE06, b and Vzz are from the principal values whose axes lie nearest to HSE06's. An atom's spin is the net spin, in electrons, of all the space that is nearer to it than to any other atom, so a vacancy's is shared among its neighbours. The parts by angular momentum are those within its PAW sphere, which misses much of a diffuse orbital and can take in some of a neighbour's. Places are in Å from the defect's middle. They and the axes are in the Cartesian frame of the primitive cell below. A small v is a vacancy.", "notes": ["In HSE06 the opposed spins add to -0.49, with up to -0.41 on one atom. If that is a further unpaired electron, and not just polarisation, one determinant isn't a pure spin state, and these couplings lack the projection on to one, which can change them by a third or more.", "Spin lies in the d shell of Fe. Except in high-spin d⁵ and octahedral d³, the missing orbital term can change its couplings by up to a factor of three, or even their sign."], "structure_in_HSE06": {"in_words": "One C lies 0.73 Å from a 3-fold site of O, with 1 O at 1.44 Å, 2 Ga at 1.99 Å and 1 Fe at 2.09 Å. One Fe lies on a 6-fold site of Ga, with 5 O at 1.93 to 2.10 Å and 1 C at 2.09 Å. Those two atoms are 2.09 Å apart.", "atoms_as_element_x_y_z_spin": ["C -1.03 0.00 0.19 -0.41", "Fe 1.03 0.00 -0.19 4.02", "O -1.25 0.00 1.61 -0.05", "O 1.24 1.52 -1.36 0.13", "O 1.24 -1.52 -1.36 0.13", "Ga -1.86 1.56 -0.73 -0.01", "Ga -1.86 -1.56 -0.74 -0.01", "O 2.93 0.00 0.49 0.09", "O 0.90 -1.57 1.21 0.04", "O 0.89 1.56 1.21 0.04"]}, "spin_on_all_atoms_by_element": {"HSE06": {"C": -0.41, "Fe": 4.02, "Ga": 0.01, "O": 0.38}, "DD-PBE0": {"C": -0.42, "Fe": 4.04, "Ga": 0.01, "O": 0.37}, "r²SCAN": {"C": -0.32, "Fe": 3.81, "Ga": 0.03, "O": 0.47}, "PBEsol": {"C": -0.14, "Fe": 3.49, "Ga": 0.06, "O": 0.59}}, "isotopes": {"⁵⁷Fe": {"I": "1/2", "γ/2π_MHz/T": 1.379, "natural_abundance_percent": 2.119, "tests_on_radicals": {"with pure d spin": {"all_electron_a_in_HSE06_MHz": -40.0, "VASP's_error_percent": {"HSE06": -3, "r²SCAN": 23, "PBEsol": 2}}}}, "¹³C": {"I": "1/2", "γ/2π_MHz/T": 10.708, "natural_abundance_percent": 1.07, "tests_on_radicals": {"with s-like spin": {"all_electron_a_in_HSE06_MHz": 288, "VASP's_error_percent": {"HSE06": 1, "r²SCAN": 9, "PBEsol": 5}}, "with pure p spin": {"all_electron_a_in_HSE06_MHz": 83.2, "VASP's_error_percent": {"HSE06": 5, "r²SCAN": 40, "PBEsol": 19}}, "VASP's_error_in_b_in_HSE06_percent": 3}}, "¹⁷O": {"I": "5/2", "γ/2π_MHz/T": -5.774, "Q_barn": -0.0256, "natural_abundance_percent": 0.038, "tests_on_radicals": {"with s-like spin": {"all_electron_a_in_HSE06_MHz": -275, "VASP's_error_percent": {"HSE06": 3, "r²SCAN": 15, "PBEsol": 6}}, "with pure p spin": {"all_electron_a_in_HSE06_MHz": -58.8, "VASP's_error_percent": {"HSE06": 5, "r²SCAN": 69, "PBEsol": 19}}, "VASP's_error_in_b_in_HSE06_percent": 2}}, "⁶⁹Ga": {"I": "3/2", "γ/2π_MHz/T": 10.248, "Q_barn": 0.171, "natural_abundance_percent": 60.108, "tests_on_radicals": {"with s-like spin": {"all_electron_a_in_HSE06_MHz": 1783, "VASP's_error_percent": {"HSE06": -1, "r²SCAN": -3, "PBEsol": 0}}, "with pure p spin": {"all_electron_a_in_HSE06_MHz": -310, "VASP's_error_percent": {"HSE06": 22, "r²SCAN": 31, "PBEsol": 5}}, "VASP's_error_in_b_in_HSE06_percent": -2}}}, "about_the_shells": "No symmetry was imposed on the runs. The approximate point group has those of the crystal's operations that keep the nearby atoms within 0.07 Å (0.2 Å in a flexible network, if its bonds match), and the main spins and their couplings within 15%, in HSE06 or on a mesh if one was run. Spins and tensors are averaged over it, since the supercell and its k-point often have less symmetry than the defect. Where they split like nuclei by more than that, the group found is too low. A shell is the nuclei of one element that lie about as far from the defect's middle and whose principal values match within about 5% of the largest, by symmetry or by chance. Its values are their mean, and its place, neighbours and axis are those of one of them. Only the defect's own atoms, those with the most spin and the most strongly coupled are given, and none that lies nearly as close to the defect's image in the next cell. The values are for one frozen structure, whose spin can be gathered on fewer atoms than ESR finds. A real centre that hops or tunnels between like distortions shows their average, and one on another of the host's sites may differ.", "approximate_point_group": "Cs", "shells": [{"nucleus": "⁵⁷Fe", "count": 1, "role": "the defect's own and the one with the most spin in HSE06", "place_Å": "1.03 0.00 -0.19", "neighbours": "5 O at 1.93 to 2.10 Å and 1 C at 2.09 Å", "spin_on_each_atom": {"HSE06": 4.02, "DD-PBE0": 4.041, "r²SCAN": 3.813, "PBEsol": 3.49}, "spin_in_its_sphere_in_HSE06": {"s": 0.004, "p": 0.003, "d": 3.969}, "isotropic_a_MHz": {"HSE06": -27.8, "DD-PBE0": -28.5, "r²SCAN": -20.4, "PBEsol": -18.0}, "core's_part_of_a_in_HSE06_MHz": -35.0, "axial_b_MHz": {"HSE06": -2.51, "DD-PBE0": -2.47, "r²SCAN": -2.97, "PBEsol": -3.87}, "principal_values_in_HSE06_MHz": [-32.8, -25.4, -25.1], "axis_of_b_in_HSE06": "0.99 0.00 -0.15"}, {"nucleus": "¹³C", "count": 1, "role": "the defect's own", "place_Å": "-1.03 0.00 0.19", "from_the_nearest_atom_with_the_most_spin_Å": 2.09, "neighbours": "1 O at 1.44 Å, 2 Ga at 1.99 Å and 1 Fe at 2.09 Å", "spin_on_each_atom": {"HSE06": -0.407, "DD-PBE0": -0.418, "r²SCAN": -0.316, "PBEsol": -0.142}, "spin_in_its_sphere_in_HSE06": {"s": -0.015, "p": -0.23}, "isotropic_a_MHz": {"HSE06": -11.0, "DD-PBE0": -10.9, "r²SCAN": -19.1, "PBEsol": -8.7}, "core's_part_of_a_in_HSE06_MHz": 12.1, "axial_b_MHz": {"HSE06": -9.72, "DD-PBE0": -9.94, "r²SCAN": -8.32, "PBEsol": -4.31}, "principal_values_in_HSE06_MHz": [-30.4, -1.61, -0.85], "axis_of_b_in_HSE06": "1.00 0.00 0.10"}, {"nucleus": "¹⁷O", "count": 2, "place_Å": "1.24 -1.52 -1.36", "from_the_nearest_atom_with_the_most_spin_Å": 1.93, "neighbours": "2 Ga at 1.84 to 1.95 Å and 1 Fe at 1.93 Å", "spin_on_each_atom": {"HSE06": 0.128, "DD-PBE0": 0.126, "r²SCAN": 0.146, "PBEsol": 0.163}, "spin_in_its_sphere_in_HSE06": {"s": 0.008, "p": 0.099}, "isotropic_a_MHz": {"HSE06": -16.4, "DD-PBE0": -16.4, "r²SCAN": -18.9, "PBEsol": -15.6}, "core's_part_of_a_in_HSE06_MHz": 4.11, "axial_b_MHz": {"HSE06": 2.17, "DD-PBE0": 2.16, "r²SCAN": 2.28, "PBEsol": 2.21}, "principal_values_in_HSE06_MHz": [-20.5, -16.6, -12.1], "quadrupole_coupling_eQVzz/h_MHz": {"HSE06": 4.08, "DD-PBE0": 4.08, "r²SCAN": 3.89, "PBEsol": 3.86}, "η_in_HSE06": 0.55}, {"nucleus": "¹⁷O", "count": 1, "place_Å": "2.93 0.00 0.49", "from_the_nearest_atom_with_the_most_spin_Å": 2.01, "neighbours": "3 Ga at 1.87 to 2.09 Å and 1 Fe at 2.01 Å", "spin_on_each_atom": {"HSE06": 0.091, "DD-PBE0": 0.091, "r²SCAN": 0.095, "PBEsol": 0.092}, "spin_in_its_sphere_in_HSE06": {"s": 0.006, "p": 0.072}, "isotropic_a_MHz": {"HSE06": -12.0, "DD-PBE0": -12.1, "r²SCAN": -12.8, "PBEsol": -9.3}, "core's_part_of_a_in_HSE06_MHz": 3.03, "axial_b_MHz": {"HSE06": -3.59, "DD-PBE0": -3.6, "r²SCAN": -3.63, "PBEsol": -3.27}, "principal_values_in_HSE06_MHz": [-19.2, -8.74, -8.11], "axis_of_b_in_HSE06": "0.94 0.00 0.33", "quadrupole_coupling_eQVzz/h_MHz": {"HSE06": -2.53, "DD-PBE0": -2.53, "r²SCAN": -2.35, "PBEsol": -2.24}, "η_in_HSE06": 0.15}, {"nucleus": "⁶⁹Ga", "count": 2, "place_Å": "-1.86 -1.56 -0.73", "from_the_nearest_atom_with_the_most_spin_Å": 3.32, "neighbours": "3 O at 1.83 to 1.90 Å and 1 C at 1.99 Å", "spin_on_each_atom": {"HSE06": -0.007, "DD-PBE0": -0.007, "r²SCAN": 0.001, "PBEsol": 0.009}, "spin_in_its_sphere_in_HSE06": {"s": 0.002, "p": -0.001, "d": -0.005}, "isotropic_a_MHz": {"HSE06": 11.6, "DD-PBE0": 11.0, "r²SCAN": 20.0, "PBEsol": 27.3}, "axial_b_MHz": {"HSE06": -1.82, "DD-PBE0": -1.88, "r²SCAN": -1.42, "PBEsol": -1.12}, "principal_values_in_HSE06_MHz": [14.9, 12.0, 7.99], "axis_of_b_in_HSE06": "-0.22 0.95 0.21", "quadrupole_coupling_eQVzz/h_MHz": {"HSE06": -29.3, "DD-PBE0": -29.4, "r²SCAN": -28.7, "PBEsol": -28.0}, "η_in_HSE06": 0.68}, {"nucleus": "¹⁷O", "count": 2, "place_Å": "0.89 1.56 1.21", "from_the_nearest_atom_with_the_most_spin_Å": 2.1, "neighbours": "3 Ga at 1.83 to 2.08 Å and 1 Fe at 2.10 Å", "spin_on_each_atom": {"HSE06": 0.043, "DD-PBE0": 0.043, "r²SCAN": 0.049, "PBEsol": 0.053}, "spin_in_its_sphere_in_HSE06": {"s": 0.005, "p": 0.032}, "isotropic_a_MHz": {"HSE06": -10.2, "DD-PBE0": -10.2, "r²SCAN": -11.1, "PBEsol": -10.3}, "core's_part_of_a_in_HSE06_MHz": 1.29, "axial_b_MHz": {"HSE06": -2.3, "DD-PBE0": -2.31, "r²SCAN": -2.35, "PBEsol": -2.16}, "principal_values_in_HSE06_MHz": [-14.8, -8.28, -7.6], "axis_of_b_in_HSE06": "-0.08 0.84 0.54", "quadrupole_coupling_eQVzz/h_MHz": {"HSE06": -2.61, "DD-PBE0": -2.6, "r²SCAN": -2.55, "PBEsol": -2.57}, "η_in_HSE06": 0.22}, {"nucleus": "⁶⁹Ga", "count": 2, "place_Å": "0.86 -1.53 -3.16", "from_the_nearest_atom_with_the_most_spin_Å": 3.35, "neighbours": "4 O at 1.83 to 1.86 Å", "spin_on_each_atom": {"HSE06": 0.006, "DD-PBE0": 0.006, "r²SCAN": 0.007, "PBEsol": 0.009}, "spin_in_its_sphere_in_HSE06": {"s": 0.002, "p": 0.003, "d": 0.002}, "isotropic_a_MHz": {"HSE06": 8.41, "DD-PBE0": 8.22, "r²SCAN": 10.6, "PBEsol": 13.7}, "axial_b_MHz": {"HSE06": 0.96, "DD-PBE0": 0.95, "r²SCAN": 1.02, "PBEsol": 1.14}, "principal_values_in_HSE06_MHz": [10.3, 7.74, 7.17], "axis_of_b_in_HSE06": "0.22 0.06 0.97", "quadrupole_coupling_eQVzz/h_MHz": {"HSE06": 16.9, "DD-PBE0": 16.9, "r²SCAN": 16.6, "PBEsol": 16.7}, "η_in_HSE06": 0.43}, {"nucleus": "⁶⁹Ga", "count": 2, "place_Å": "1.00 -3.08 -0.22", "from_the_nearest_atom_with_the_most_spin_Å": 3.08, "neighbours": "6 O at 1.93 to 2.08 Å", "spin_on_each_atom": {"HSE06": 0.003, "DD-PBE0": 0.003, "r²SCAN": 0.004, "PBEsol": 0.006}, "spin_in_its_sphere_in_HSE06": {"s": 0.001, "p": 0.002, "d": 0.001}, "isotropic_a_MHz": {"HSE06": 5.31, "DD-PBE0": 5.23, "r²SCAN": 6.83, "PBEsol": 9.83}, "axial_b_MHz": {"HSE06": 0.83, "DD-PBE0": 0.83, "r²SCAN": 0.82, "PBEsol": 0.87}, "principal_values_in_HSE06_MHz": [6.96, 4.68, 4.29], "axis_of_b_in_HSE06": "0.07 0.99 -0.14", "quadrupole_coupling_eQVzz/h_MHz": {"HSE06": 12.0, "DD-PBE0": 12.1, "r²SCAN": 11.5, "PBEsol": 11.2}, "η_in_HSE06": 0.13}], "agreement_between_methods": {"about": "Each is against HSE06. The overlap is 1 − Σ|s − s′|/Σ(|s| + |s′|) over all atoms, and is 1 where their spins are the same. The counts and the mean are over the shells above that have a principal value of 5 MHz or more in HSE06, and the mean is of the changes' sizes, in the principal value whose axis lies nearest to that of HSE06's largest. DD-PBE0 has nearly HSE06's share of exact exchange in this host, so their agreement is little test.", "DD-PBE0": {"overlap_of_the_atoms'_spins": 1.0, "shells_with_the_same_sign_of_a": "8 of 8", "same_strongest_shell": true, "mean_change_in_the_largest_principal_value_percent": 1}, "r²SCAN": {"overlap_of_the_atoms'_spins": 0.96, "shells_with_the_same_sign_of_a": "8 of 8", "same_strongest_shell": false, "mean_change_in_the_largest_principal_value_percent": 20}, "PBEsol": {"overlap_of_the_atoms'_spins": 0.89, "shells_with_the_same_sign_of_a": "8 of 8", "same_strongest_shell": false, "mean_change_in_the_largest_principal_value_percent": 40}}, "host_crystal": {"space_group": "C2/m", "primitive_cell_Å": ["0.0000 3.0398 0.0000", "-1.3888 0.0000 5.6410", "6.1283 -1.5199 0.0022"], "supercell_matrix": [[-2, -2, -1], [-4, 1, 0], [1, -1, -2]], "nearest_image_Å": 12.6}, "run_times": ["a rough start in PBEsol or PBEsol+U, an HSE06 relaxation, and the couplings in HSE06 and then in the three other methods, in VASP (170 atoms): 6,800 s on 32 vCPUs (Intel Xeon)."]}